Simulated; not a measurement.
{"material": "amorphous SiO₂/largely crystalline HfO₂ with an oxide layer of 75% Pb and 25% Th", "family": "dipole layers between amorphous silica and largely crystalline hafnia", "design": {"dopant": "Pb", "codopant": "Th", "share": 25}, "added_cations_1e14_per_cm2": {"Pb": 5.44, "Th": 1.81}, "method": "Learned potentials made this structure. NEP89 quenched the two films, and PET-MAD relaxed them, and then, with every mass set to 25 u, melted the middle of the stack at 5000 K, held it at 3200 K for 4.5 ps, cooled it to 1400 K in 9 ps and then to 100 K, and relaxed it. r²SCAN at 500 eV (PAW, Γ point, dipole correction) then relaxed it for up to 12 steps, towards 0.12 eV/Å. Atoms tagged 0 stayed where the potentials put them, and those tagged 2 moved as one body. The undoped stacks' and crystalline oxides' values were calculated beforehand in the DFT code, with the same PAW files. A threshold shift is the vacuum step of a blank, which is the same stack with a layer of HfO₂, less this stack's.", "check_against_measurements": "This method missed its check: for six elements, differences between mean shifts were 0.32 V off, where 0.25 was allowed and predicting no change gives 0.44. That supports a large change's direction, and not its size. The other quantities are unchecked. No measured shift was compared for Pb. No measured shift was compared for Th.", "limits": "There is no silicon channel, gate metal or fixed charge, and the layer was put at the interface by hand. The potentials have no explicit long-range electrostatics. PET-MAD's energies favour large dipoles more than r²SCAN's do, so it probably exaggerates differences between layers. The slab's free faces can set its gap. The melt's height is fixed by an assumed volume for each oxide, which the added thickness mostly repeats.", "note": "This is one small glass. Its step scatters from glass to glass by 0.6 to 1.2 V, depending on the layer, so only the mean of many is a prediction. A state's shares are as the DFT code divides it among the atoms, and another division would give other shares.", "zero_of_the_shifts": "The blank only adds HfO₂ to HfO₂, which should shift nothing, yet its vacuum step lies 0.26 ± 0.05 V from that of the stack with no layer, for an unknown cause. So the zero of these shifts is unsure by about that much, and those from the blank were mostly more negative than the measured ones.", "threshold_shift_of_all_cells_V": {"mean": -0.705, "standard_error": 0.078, "cells": 128, "mean_from_the_stack_with_no_layer": -0.44}, "r2SCAN": {"vacuum_step_hafnia_less_silica_eV": -0.894, "slab_gap_eV": 3.155, "highest_filled_state_shares": {"Si": 0.0, "O": 0.95, "Hf": 0.04, "Th": 0.0, "Pb": 0.0}, "lowest_empty_state_shares": {"Si": 0.0, "O": 0.39, "Hf": 0.06, "Th": 0.01, "Pb": 0.53}, "threshold_shift_V": 0.273, "largest_force_left_eV_per_angstrom": 0.034, "dopants": {"Pb": {"effective_coordination_number": 3.6, "oxygen_bond_angstrom": 2.365, "share_of_its_oxygens_on_Si": 0.5, "share_of_its_oxygens_on_Hf": 0.61}, "Th": {"effective_coordination_number": 6.52, "oxygen_bond_angstrom": 2.364, "share_of_its_oxygens_on_Si": 0.27, "share_of_its_oxygens_on_Hf": 0.93}}, "Si_O_Si_bridges": 41, "oxygens_on_one_Si": 14, "O_O_bonds": 0}, "structure_from_the_learned_potentials": {"cell_angstrom": [10.5, 10.5, 30.0], "elements": "Si O O Si Si O O O O Si O O O Si O Si O Si O O O O Si O Si Si Si Si O O Si O O O Si Si Si Si O O O O Si O O O Si O O O O O O O O Si O O O O O O O O O Si O Si O Si O Si O O O Hf O O Hf O Hf Hf Hf O O Hf Hf O Hf O O O Hf O Hf O O O O O Hf Hf O O Hf O Hf O O O O O O Hf Hf O O Hf O O O O O Hf O Hf O O O Hf O Hf O O O Hf Hf O O Hf O O O O Th Pb O O Pb O O Th Pb Pb O O O Pb O O Pb O", "tags": "011110101110101011011100011100110011010010000101001111111101111000100001212211212121211222211211112122212211112111122122121122222212211212112121111111111111111111", "positions_angstrom": [[6.169, 8.598, 8.611], [9.663, 3.038, 15.278], [9.95, 2.845, 10.295], [9.078, 10.191, 10.846], [8.386, 8.942, 16.457], [3.147, 6.063, 6.852], [0.483, 6.791, 11.348], [7.966, 6.501, 6.108], [5.306, 8.011, 9.832], [7.371, 8.183, 12.023], [3.703, 6.562, 16.179], [3.481, 0.656, 8.272], [7.274, 3.17, 14.724], [1.668, 5.991, 7.542], [5.739, 8.148, 12.309], [1.436, 3.488, 6.243], [9.689, 9.435, 15.516], [1.915, 1.56, 13.361], [7.749, 8.847, 8.802], [2.48, 5.143, 11.216], [4.955, 1.22, 10.326], [1.069, 0.282, 13.978], [9.06, 3.06, 6.588], [9.16, 4.525, 7.233], [2.323, 1.757, 8.459], [10.06, 2.256, 11.816], [3.314, 5.174, 15.366], [1.908, 6.587, 10.676], [2.502, 4.258, 5.23], [5.231, 5.897, 5.452], [8.758, 7.812, 9.554], [8.812, 2.832, 12.659], [0.892, 1.212, 8.981], [1.892, 6.64, 9.022], [4.725, 7.428, 11.207], [8.722, 3.609, 14.079], [6.396, 6.218, 6.596], [0.696, 10.073, 15.4], [6.425, 4.864, 7.533], [9.197, 1.808, 7.622], [8.183, 7.816, 13.339], [5.918, 7.503, 7.451], [6.14, 3.351, 6.956], [2.119, 2.193, 6.907], [5.834, 2.175, 8.025], [2.863, 2.633, 9.748], [3.899, 4.96, 5.879], [3.109, 7.654, 11.205], [10.445, 3.09, 5.648], [4.702, 3.563, 6.207], [0.816, 1.615, 19.045], [4.251, 3.34, 11.923], [0.891, 2.621, 12.642], [9.983, 0.614, 11.824], [4.95, 5.851, 11.569], [3.736, 2.072, 11.031], [3.474, 5.267, 13.714], [8.735, 0.69, 9.653], [7.493, 2.953, 6.073], [9.339, 4.622, 17.408], [7.87, 7.202, 10.796], [9.81, 8.869, 10.242], [2.913, 1.148, 12.116], [9.209, 6.753, 8.44], [0.376, 6.528, 6.621], [5.028, 0.92, 8.69], [7.714, 9.739, 11.615], [9.854, 1.72, 9.104], [5.696, 10.062, 8.19], [9.309, 6.097, 6.991], [1.32, 4.409, 7.602], [3.771, 4.873, 12.149], [7.422, 10.141, 22.953], [3.872, 4.047, 19.297], [2.168, 2.406, 24.718], [5.672, 3.777, 23.243], [4.288, 6.805, 19.67], [5.758, 8.939, 18.607], [3.924, 6.361, 24.346], [2.214, 3.308, 21.176], [2.171, 3.776, 23.245], [9.534, 0.373, 18.855], [9.171, 9.028, 23.246], [8.973, 1.811, 17.608], [5.674, 5.216, 24.769], [7.344, 2.299, 20.491], [0.369, 8.3, 20.592], [7.42, 7.616, 22.761], [0.424, 6.362, 24.346], [0.419, 7.614, 22.761], [9.171, 7.657, 24.719], [2.271, 8.678, 21.122], [4.02, 8.742, 20.048], [5.673, 10.466, 24.768], [4.175, 2.088, 15.931], [4.9, 0.766, 14.529], [9.065, 9.001, 21.014], [2.792, 2.2, 17.435], [2.168, 7.656, 24.721], [1.788, 4.842, 15.845], [2.171, 9.026, 23.247], [7.423, 6.362, 24.345], [3.916, 7.614, 22.762], [7.464, 6.556, 19.487], [0.422, 1.113, 24.343], [0.421, 10.14, 22.955], [0.32, 2.737, 20.629], [10.365, 6.706, 19.653], [0.524, 4.201, 19.237], [7.959, 7.464, 16.132], [0.418, 2.364, 22.759], [5.732, 3.455, 21.187], [9.1, 3.893, 21.012], [9.09, 5.174, 19.294], [7.317, 8.554, 19.93], [9.171, 10.466, 24.769], [3.915, 2.364, 22.76], [7.812, 3.313, 16.785], [0.423, 4.892, 22.956], [2.172, 10.465, 24.77], [0.645, 9.622, 19.124], [5.669, 2.407, 24.714], [7.409, 3.724, 18.999], [4.059, 2.439, 20.54], [2.174, 5.214, 24.77], [3.922, 1.113, 24.344], [9.169, 2.407, 24.715], [3.922, 4.891, 22.955], [5.669, 7.657, 24.717], [9.172, 3.778, 23.243], [4.2, 0.194, 17.056], [7.422, 1.114, 24.342], [3.921, 10.14, 22.956], [6.744, 5.041, 16.777], [1.829, 8.894, 15.551], [5.671, 9.028, 23.244], [6.098, 0.344, 17.929], [7.417, 2.366, 22.758], [5.623, 1.644, 19.507], [2.325, 0.292, 18.253], [9.173, 5.216, 24.769], [0.84, 0.568, 16.673], [7.422, 4.893, 22.953], [5.758, 8.989, 21.115], [5.532, 5.363, 18.488], [7.028, 0.799, 14.118], [6.105, 2.113, 16.867], [7.183, 10.079, 16.252], [4.224, 9.118, 15.313], [8.738, 9.06, 18.063], [2.959, 8.825, 18.316], [0.727, 3.141, 16.982], [1.71, 7.268, 17.144], [10.318, 6.903, 13.467], [9.281, 1.404, 20.605], [3.354, 0.535, 19.967], [4.37, 4.08, 15.905], [6.838, 6.252, 14.697], [2.58, 2.262, 14.64], [7.53, 0.238, 19.478], [2.405, 5.507, 20.343], [8.805, 5.199, 13.909]]}, "structure_after_r2SCAN": {"cell_angstrom": [10.5, 10.5, 30.0], "elements": "Si O O Si Si O O O O Si O O O Si O Si O Si O O O O Si O Si Si Si Si O O Si O O O Si Si Si Si O O O O Si O O O Si O O O O O O O O Si O O O O O O O O O Si O Si O Si O Si O O O Hf O O Hf O Hf Hf Hf O O Hf Hf O Hf O O O Hf O Hf O O O O O Hf Hf O O Hf O Hf O O O O O O Hf Hf O O Hf O O O O O Hf O Hf O O O Hf O Hf O O O Hf Hf O O Hf O O O O Th Pb O O Pb O O Th Pb Pb O O O Pb O O Pb O", "tags": "011110101110101011011100011100110011010010000101001111111101111000100001212211212121211222211211112122212211112111122122121122222212211212112121111111111111111111", "positions_angstrom": [[6.169, 8.598, 8.611], [10.058, 3.066, 15.17], [10.035, 2.842, 10.286], [9.143, 10.183, 10.852], [8.89, 8.779, 16.446], [3.147, 6.063, 6.852], [0.564, 6.79, 11.381], [7.966, 6.501, 6.108], [5.328, 8.053, 9.846], [7.44, 8.159, 12.069], [4.101, 6.569, 15.825], [3.481, 0.656, 8.272], [7.635, 3.212, 14.768], [1.668, 5.991, 7.542], [5.8, 8.096, 12.325], [1.436, 3.488, 6.243], [10.182, 9.237, 15.49], [2.134, 1.504, 13.348], [7.749, 8.847, 8.802], [2.559, 5.104, 11.088], [5.028, 1.194, 10.303], [1.266, 0.244, 13.946], [9.06, 3.06, 6.588], [9.16, 4.525, 7.233], [2.323, 1.757, 8.459], [10.25, 2.228, 11.787], [3.705, 5.126, 15.16], [1.962, 6.573, 10.672], [2.502, 4.258, 5.23], [5.231, 5.897, 5.452], [8.766, 7.819, 9.551], [9.027, 2.824, 12.649], [0.892, 1.212, 8.981], [1.892, 6.64, 9.022], [4.789, 7.407, 11.2], [9.037, 3.643, 14.044], [6.396, 6.218, 6.596], [1.139, 9.97, 15.366], [6.425, 4.864, 7.533], [9.197, 1.808, 7.622], [8.25, 7.83, 13.39], [5.918, 7.503, 7.451], [6.14, 3.351, 6.956], [2.119, 2.193, 6.907], [5.834, 2.175, 8.025], [2.896, 2.606, 9.747], [3.899, 4.96, 5.879], [3.173, 7.616, 11.221], [10.445, 3.09, 5.648], [4.702, 3.563, 6.207], [1.434, 1.508, 18.936], [4.354, 3.319, 11.829], [1.104, 2.558, 12.605], [10.112, 0.588, 11.79], [5.051, 5.816, 11.409], [3.82, 2.038, 10.996], [3.564, 5.257, 13.531], [8.746, 0.699, 9.686], [7.493, 2.953, 6.073], [9.89, 4.574, 17.341], [7.916, 7.208, 10.814], [9.844, 8.867, 10.205], [3.086, 1.068, 12.088], [9.209, 6.753, 8.44], [0.376, 6.528, 6.621], [5.028, 0.92, 8.69], [7.804, 9.726, 11.667], [9.854, 1.72, 9.104], [5.696, 10.062, 8.19], [9.309, 6.097, 6.991], [1.32, 4.409, 7.602], [3.87, 4.849, 11.992], [8.11, 10.074, 22.867], [4.474, 3.86, 19.212], [2.857, 2.339, 24.633], [6.361, 3.71, 23.158], [4.932, 6.677, 19.712], [6.385, 8.856, 18.581], [4.612, 6.294, 24.26], [2.86, 3.22, 21.105], [2.86, 3.709, 23.16], [10.172, 0.287, 18.681], [9.86, 8.96, 23.16], [9.539, 1.751, 17.49], [6.363, 5.148, 24.684], [8.043, 2.11, 20.468], [1.052, 8.237, 20.502], [8.109, 7.548, 22.676], [1.112, 6.295, 24.26], [1.108, 7.547, 22.676], [9.86, 7.59, 24.634], [2.937, 8.643, 21.044], [4.693, 8.612, 19.968], [6.362, 10.399, 24.683], [4.7, 2.064, 15.792], [5.414, 0.756, 14.407], [9.748, 8.916, 20.948], [3.323, 2.096, 17.277], [2.857, 7.589, 24.636], [2.273, 4.759, 15.857], [2.86, 8.959, 23.162], [8.112, 6.295, 24.26], [4.605, 7.547, 22.677], [8.236, 6.469, 19.56], [1.11, 1.046, 24.258], [1.11, 10.073, 22.87], [0.99, 2.608, 20.536], [11.121, 6.597, 19.596], [1.182, 4.059, 19.099], [8.45, 7.305, 16.137], [1.106, 2.297, 22.674], [6.402, 3.477, 21.047], [9.849, 3.813, 20.977], [9.84, 5.082, 19.239], [8.005, 8.503, 19.876], [9.86, 10.398, 24.684], [4.604, 2.297, 22.674], [8.314, 3.277, 16.775], [1.112, 4.824, 22.871], [2.861, 10.398, 24.684], [1.276, 9.519, 19.013], [6.358, 2.34, 24.629], [8.189, 3.538, 19.029], [4.687, 2.318, 20.494], [2.863, 5.147, 24.685], [4.611, 1.046, 24.258], [9.858, 2.34, 24.63], [4.611, 4.823, 22.87], [6.358, 7.59, 24.632], [9.861, 3.711, 23.158], [4.772, 0.102, 16.957], [8.111, 1.046, 24.257], [4.61, 10.073, 22.87], [7.117, 4.9, 17.004], [2.378, 8.912, 15.452], [6.36, 8.961, 23.159], [6.626, 0.258, 17.872], [8.106, 2.299, 22.673], [6.292, 1.512, 19.545], [2.939, 0.183, 18.148], [9.862, 5.149, 24.684], [1.264, 0.422, 16.676], [8.111, 4.826, 22.868], [6.43, 8.929, 21.048], [6.366, 5.088, 19.043], [7.572, 0.754, 14.138], [6.602, 2.034, 16.838], [7.722, 9.948, 16.258], [4.763, 9.046, 15.168], [9.341, 8.913, 18.024], [3.595, 8.697, 18.249], [1.24, 3.004, 16.82], [2.279, 7.214, 17.006], [10.443, 6.99, 13.508], [9.95, 1.282, 20.501], [3.967, 0.488, 19.836], [4.83, 4.013, 15.463], [7.076, 6.114, 14.917], [2.88, 2.13, 14.626], [8.191, 0.148, 19.371], [2.976, 5.381, 20.14], [9.057, 5.226, 13.854]]}, "run_times": ["melt and quench of 2 cells with the learned potential PET-MAD, 64 runs (162 atoms): 2,107 to 6,017 s each on 4 vCPUs (AMD EPYC, Intel Xeon).", "r²SCAN relaxation, 128 runs (162 atoms): 150 to 1,161 s each on 16 vCPUs (AMD EPYC, Intel Xeon).", "HSE06 single point, 4 runs (162 atoms): 513 to 1,019 s each on 16 vCPUs (AMD EPYC, Intel Xeon)."]}